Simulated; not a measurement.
{"material": "amorphous Ge₀.₇Si₀.₃O₂ on 4H-SiC", "family": "amorphous insulators on GaN and silicon carbide", "design": {"channel": "4H-SiC", "host": "Ge", "guest": "Si", "share": 0.3, "nitrogen": 0}, "what": "one cell of amorphous Ge₀.₇Si₀.₃O₂", "formula": "Ge26O74Si11", "method": "Quenched from the melt with the learned potential PET-MAD, which also gave the vibrations, and relaxed with its cell in r²SCAN (our DFT code). The gap with vibrations is from one snapshot, so its difference from the gap at rest is noisy. A gap is at Γ. It passes over one filled level for every 20 anions, and up to as many empty ones that are spread over fewer than ten atoms. The optical permittivity is from r²SCAN in VASP.", "check_against_measurements": {"summary": "Barriers for holes were compared with 18 photoemission values from three groups, mostly of simple oxides on GaN. A change of insulator within one group's values was 0.63 eV off, against 1.03 eV for predicting no change, but among the metal oxides alone it was hardly better than predicting no change. Barriers for electrons failed the same check (1.6 eV off, no better than no change), and oxynitrides, the interface's own dipole and the other properties are unchecked.", "properties": {"barrier for holes": {"bar": "missed, with an error in a change of 0.63 eV, where 0.5 was allowed and predicting no change gives 1.03", "least_change_taken_as_resolved": "0.65 eV"}}, "failed": {"barrier for electrons": "an error in a change of 1.63 eV, against a bar of 0.50 and 1.60 for predicting no change"}}, "known_limit": "Against 12 measured cases on GaN and SiC, ten of this method's conduction edges were within about 0.8 eV, as often high as low. MgO's was about 3 eV too low, and that of an oxide of Al and Ti 1.5 eV too high. So a change in the barrier for electrons between insulators was no better than predicting none.", "caveats": ["By our own rule, a cell is partly crystallised if its cations' strongest Bragg peak is over half a perfect crystal's. Glassy ones have 0.15 to 0.4 of it, and some lie between.", "The hybrid's gaps of these glasses can miss those of real films by about 2 eV either way. Silica's is 9.9 eV against a measured 8.9 (Afanas'ev and Stesmans, 2000), and MgO's barriers on GaN are 2.3 eV for holes and 0.1 for electrons, against a measured 1.2 and 2.8 (Supardan and colleagues, 2019)."], "quench_ps": 14.4, "partly_crystallised": false, "density_g_cm3": 3.0, "optical_permittivity_zz": 2.335, "gap_ev": {"r2scan": 3.694, "hse06": 4.901, "dielectric_dependent_pbe0": 7.605, "dielectric_dependent_pbe0_with_vibrations": 7.521}, "cations": {"Ge": {"anions_around": 4.077, "median_bond_angstrom": 1.748}, "Si": {"anions_around": 4.091, "median_bond_angstrom": 1.622}}, "largest_force_left_ev_angstrom": 0.054, "structure_from_learned_potential": {"lattice_angstrom": [[12.304, 0.0, 0.0], [0.0, 12.304, 0.0], [0.0, 0.0, 12.304]], "sites_fractional": [["Ge", 0.3872, 0.1847, 0.7479], ["O", 0.0909, 0.2391, 0.9785], ["Si", 0.1184, 0.1633, 0.0839], ["O", 0.6266, 0.3112, 0.6055], ["O", 0.7894, 0.4296, 0.716], ["Ge", 0.1547, 0.8638, 0.8829], ["Ge", 0.2846, 0.2917, 0.1924], ["O", 0.976, 0.3579, 0.6149], ["O", 0.6879, 0.0144, 0.0638], ["O", 0.9753, 0.1101, 0.8626], ["O", 0.5087, 0.9525, 0.617], ["Ge", 0.3221, 0.4195, 0.6284], ["Si", 0.3894, 0.9982, 0.5797], ["O", 0.6299, 0.3242, 0.8381], ["O", 0.1845, 0.4131, 0.6544], ["O", 0.1355, 0.2254, 0.5182], ["O", 0.8987, 0.9356, 0.9704], ["O", 0.1493, 0.2468, 0.1806], ["O", 0.0305, 0.0175, 0.5505], ["Ge", 0.5517, 0.6018, 0.4484], ["O", 0.7513, 0.0745, 0.3483], ["O", 0.5189, 0.1494, 0.7854], ["Ge", 0.9898, 0.9488, 0.0854], ["Ge", 0.0465, 0.7021, 0.0488], ["O", 0.9478, 0.3219, 0.8442], ["O", 0.1334, 0.7336, 0.9365], ["O", 0.5691, 0.1181, 0.2327], ["O", 0.3759, 0.2486, 0.0904], ["O", 0.9795, 0.1281, 0.3562], ["O", 0.1932, 0.0558, 0.3852], ["Ge", 0.7413, 0.9139, 0.1446], ["Si", 0.6096, 0.1976, 0.867], ["O", 0.0353, 0.8204, 0.131], ["O", 0.7301, 0.2302, 0.1746], ["O", 0.8602, 0.9831, 0.7675], ["Ge", 0.8289, 0.8466, 0.7135], ["Ge", 0.5496, 0.7265, 0.9028], ["O", 0.2869, 0.9005, 0.8475], ["Si", 0.9897, 0.896, 0.5137], ["O", 0.846, 0.1936, 0.685], ["O", 0.225, 0.0926, 0.0542], ["O", 0.7553, 0.797, 0.068], ["Si", 0.6378, 0.9375, 0.6074], ["Ge", 0.6414, 0.3412, 0.4654], ["O", 0.4807, 0.6844, 0.7877], ["O", 0.5601, 0.2535, 0.3887], ["Ge", 0.3084, 0.5761, 0.4269], ["Ge", 0.6767, 0.1988, 0.3109], ["Ge", 0.8081, 0.7379, 0.95], ["Si", 0.3891, 0.9078, 0.9359], ["O", 0.4344, 0.6049, 0.3659], ["Ge", 0.8808, 0.0287, 0.3306], ["O", 0.328, 0.2385, 0.3172], ["O", 0.6227, 0.482, 0.4576], ["Si", 0.4872, 0.5923, 0.6958], ["Ge", 0.6368, 0.141, 0.1113], ["Ge", 0.6523, 0.3933, 0.7171], ["O", 0.6751, 0.8728, 0.2592], ["Ge", 0.3265, 0.1024, 0.3565], ["O", 0.2669, 0.674, 0.522], ["O", 0.0894, 0.9638, 0.9655], ["O", 0.4552, 0.7944, 0.1998], ["O", 0.7026, 0.0476, 0.6408], ["O", 0.0972, 0.5901, 0.1215], ["O", 0.2801, 0.4315, 0.1743], ["O", 0.92, 0.9115, 0.4019], ["O", 0.5754, 0.1918, 0.9932], ["O", 0.0938, 0.8183, 0.4955], ["O", 0.3405, 0.8299, 0.0308], ["O", 0.3032, 0.8996, 0.5634], ["O", 0.4164, 0.0301, 0.9742], ["O", 0.3876, 0.2984, 0.6627], ["O", 0.3647, 0.0083, 0.2552], ["Si", 0.0366, 0.2257, 0.8608], ["O", 0.6887, 0.8455, 0.6924], ["O", 0.9171, 0.661, 0.0028], ["Si", 0.9737, 0.9801, 0.8659], ["O", 0.7186, 0.1257, 0.8445], ["O", 0.4856, 0.868, 0.4016], ["O", 0.5072, 0.6457, 0.5769], ["O", 0.3119, 0.6468, 0.1338], ["O", 0.508, 0.8636, 0.8984], ["O", 0.3179, 0.2097, 0.8696], ["O", 0.6816, 0.9023, 0.4894], ["O", 0.644, 0.6944, 0.3942], ["O", 0.5877, 0.5153, 0.7259], ["O", 0.7576, 0.2946, 0.3972], ["O", 0.3734, 0.5266, 0.7035], ["O", 0.8743, 0.9613, 0.1927], ["Ge", 0.3912, 0.8753, 0.2962], ["Ge", 0.6219, 0.8336, 0.3817], ["O", 0.0242, 0.0815, 0.1258], ["O", 0.2699, 0.8178, 0.3444], ["O", 0.3393, 0.0724, 0.6775], ["O", 0.9093, 0.8356, 0.6], ["Ge", 0.8842, 0.3278, 0.717], ["O", 0.8688, 0.7674, 0.8217], ["Ge", 0.2194, 0.5582, 0.1896], ["Ge", 0.3415, 0.148, 0.9962], ["Si", 0.4008, 0.7326, 0.0972], ["Ge", 0.0826, 0.1105, 0.4539], ["O", 0.0517, 0.9023, 0.7865], ["O", 0.3352, 0.4506, 0.49], ["O", 0.4018, 0.076, 0.4737], ["O", 0.685, 0.6856, 0.8975], ["Ge", 0.1033, 0.3004, 0.6335], ["O", 0.4935, 0.6751, 0.0233], ["O", 0.1149, 0.2235, 0.7538], ["Si", 0.7809, 0.0929, 0.7348], ["Ge", 0.2339, 0.8068, 0.4821], ["O", 0.2039, 0.574, 0.33]]}, "structure_after_r2scan": {"lattice_angstrom": [[12.408, 0.242, -0.05], [0.242, 12.372, 0.17], [-0.05, 0.17, 12.196]], "sites_fractional": [["Ge", 0.3862, 0.1807, 0.7478], ["O", 0.0824, 0.2381, 0.9752], ["Si", 0.1173, 0.1618, 0.0816], ["O", 0.601, 0.3203, 0.6045], ["O", 0.7835, 0.4246, 0.69], ["Ge", 0.1544, 0.861, 0.8823], ["Ge", 0.2813, 0.2872, 0.192], ["O", 0.9754, 0.3532, 0.601], ["O", 0.6828, 0.0174, 0.0692], ["O", 0.9877, 0.1124, 0.8408], ["O", 0.5107, 0.9473, 0.6215], ["Ge", 0.3236, 0.4175, 0.623], ["Si", 0.3895, 0.9929, 0.5875], ["O", 0.638, 0.3211, 0.8366], ["O", 0.1831, 0.4213, 0.6263], ["O", 0.1365, 0.2208, 0.5155], ["O", 0.8994, 0.9548, 0.9677], ["O", 0.1492, 0.2436, 0.1766], ["O", 0.0287, 0.0198, 0.5537], ["Ge", 0.5543, 0.6071, 0.4557], ["O", 0.7498, 0.074, 0.3436], ["O", 0.5215, 0.1561, 0.7803], ["Ge", 0.9897, 0.9526, 0.0835], ["Ge", 0.0455, 0.7026, 0.0502], ["O", 0.9425, 0.3207, 0.8309], ["O", 0.1327, 0.7324, 0.9389], ["O", 0.5645, 0.119, 0.238], ["O", 0.3735, 0.238, 0.0939], ["O", 0.975, 0.1319, 0.3554], ["O", 0.1889, 0.0516, 0.3871], ["Ge", 0.7449, 0.9161, 0.148], ["Si", 0.6102, 0.1971, 0.8655], ["O", 0.0309, 0.8205, 0.1292], ["O", 0.7173, 0.2342, 0.1752], ["O", 0.8623, 0.9871, 0.7628], ["Ge", 0.8344, 0.8505, 0.7164], ["Ge", 0.5492, 0.7209, 0.9047], ["O", 0.2836, 0.8973, 0.8445], ["Si", 0.9935, 0.8991, 0.518], ["O", 0.8354, 0.1949, 0.6761], ["O", 0.2233, 0.0906, 0.048], ["O", 0.7609, 0.8062, 0.0646], ["Si", 0.6392, 0.9404, 0.6098], ["Ge", 0.6307, 0.3451, 0.464], ["O", 0.4714, 0.6727, 0.7986], ["O", 0.5509, 0.2699, 0.3781], ["Ge", 0.3183, 0.5826, 0.4277], ["Ge", 0.6687, 0.2008, 0.3132], ["Ge", 0.8074, 0.7346, 0.9532], ["Si", 0.3862, 0.9032, 0.9318], ["O", 0.4407, 0.6186, 0.3677], ["Ge", 0.8813, 0.0325, 0.3297], ["O", 0.3203, 0.2349, 0.3216], ["O", 0.6287, 0.4868, 0.4537], ["Si", 0.4838, 0.5845, 0.7045], ["Ge", 0.6295, 0.1431, 0.1147], ["Ge", 0.6501, 0.3925, 0.7132], ["O", 0.6855, 0.8613, 0.2619], ["Ge", 0.3194, 0.0986, 0.3608], ["O", 0.2702, 0.6727, 0.5265], ["O", 0.0899, 0.9618, 0.9636], ["O", 0.4537, 0.7936, 0.2025], ["O", 0.696, 0.0514, 0.6413], ["O", 0.1029, 0.5929, 0.1263], ["O", 0.2778, 0.4263, 0.1714], ["O", 0.9256, 0.9154, 0.4032], ["O", 0.5693, 0.1903, 0.9906], ["O", 0.1, 0.8224, 0.5032], ["O", 0.3412, 0.8252, 0.029], ["O", 0.308, 0.8948, 0.5719], ["O", 0.4134, 0.0237, 0.969], ["O", 0.367, 0.2844, 0.6499], ["O", 0.361, 0.0093, 0.2575], ["Si", 0.0383, 0.2292, 0.8522], ["O", 0.6956, 0.8484, 0.6952], ["O", 0.9185, 0.6577, 0.0088], ["Si", 0.9775, 0.9851, 0.8615], ["O", 0.7191, 0.1225, 0.8454], ["O", 0.4898, 0.8715, 0.4018], ["O", 0.4994, 0.6396, 0.5839], ["O", 0.3214, 0.6403, 0.1359], ["O", 0.5041, 0.8575, 0.8923], ["O", 0.3221, 0.2129, 0.8703], ["O", 0.6827, 0.911, 0.4899], ["O", 0.6486, 0.7001, 0.4161], ["O", 0.5929, 0.517, 0.7368], ["O", 0.7477, 0.2835, 0.4088], ["O", 0.3796, 0.5084, 0.7113], ["O", 0.8754, 0.9658, 0.192], ["Ge", 0.3923, 0.8753, 0.2986], ["Ge", 0.6266, 0.8375, 0.3867], ["O", 0.0285, 0.0797, 0.1276], ["O", 0.2749, 0.8192, 0.3505], ["O", 0.3431, 0.0637, 0.6887], ["O", 0.9144, 0.8373, 0.6032], ["Ge", 0.8821, 0.3242, 0.7009], ["O", 0.8717, 0.7724, 0.8298], ["Ge", 0.2264, 0.557, 0.1905], ["Ge", 0.3408, 0.1433, 0.9964], ["Si", 0.4044, 0.7294, 0.101], ["Ge", 0.0791, 0.1108, 0.454], ["O", 0.0511, 0.9008, 0.7847], ["O", 0.3567, 0.4568, 0.4894], ["O", 0.3953, 0.0727, 0.4799], ["O", 0.6868, 0.6845, 0.9004], ["Ge", 0.1076, 0.3063, 0.6237], ["O", 0.5018, 0.6745, 0.0315], ["O", 0.125, 0.2407, 0.7529], ["Si", 0.7772, 0.0947, 0.7318], ["Ge", 0.2385, 0.8081, 0.489], ["O", 0.2147, 0.5735, 0.3313]]}, "run_times": ["r²SCAN and HSE06 on the channel's crystal in our DFT code (8 atoms): 8 s on 16 vCPUs (Intel Xeon).", "melt, quench and vibrations of the glass with PET-MAD, 6 runs (111 atoms): 1,515 to 1,641 s each on 4 vCPUs (AMD EPYC).", "r²SCAN relaxation of the glass in our DFT code, 6 runs (111 atoms): 100 to 684 s each on 16 vCPUs (AMD EPYC).", "levels of the glass in our DFT code, once with HSE06 and twice with dielectric-dependent PBE0, 6 runs (111 atoms): 326 to 715 s each on 16 vCPUs (AMD EPYC, Intel Xeon).", "melt and quench of the insulator on the channel with PET-MAD, 10 runs (288 atoms): 1,111 to 2,542 s each on 16 vCPUs (AMD EPYC).", "r²SCAN relaxation of the stack in our DFT code, 10 runs (384 atoms): 179 to 761 s each on 16 vCPUs (AMD EPYC, Intel Xeon)."]}